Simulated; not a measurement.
{"formula": "Cu2ZnSiS4", "space_group": "Pc", "property": "refractive index and optical absorption", "method": {"name": "r²SCAN by independent particles, moved to HSE06's gap, without excitons, local fields, phonons or spin–orbit coupling", "program": "dft", "known_error": "In our tests on 54 crystals with direct gaps over 1.2 eV, it missed the refractive index measured below the gap by 3% on average, while Abbe numbers were about a quarter too high, and absorption near the edge was often only half the measured."}, "notes": ["The onsets share the error of HSE06's gap. In our tests on 80 compounds of Cu or Ag, HSE06 missed the measured gap by 0.35 eV on average, and was usually too narrow.", "The remaining notes are on the crystal's structure and ground state.", "r²SCAN puts Cu's and Ag's filled d levels too high, so such a compound's gap is typically 0.6 to 1.1 eV too narrow, and can close."], "structure": {"cell": {"a": 6.111, "b": 6.368, "c": 9.575, "beta": 129.64}, "sites": [["Cu", "2a", 0, 0.154, 0], ["Cu", "2a", 0.2452, 0.3287, 0.7503], ["Zn", "2a", 0.7465, 0.3254, 0.2463], ["Si", "2a", 0.5031, 0.1733, 0.4987], ["S", "2a", 0.1562, 0.1751, 0.503], ["S", "2a", 0.376, 0.3298, 0.2584], ["S", "2a", 0.6206, 0.1424, 0.9944], ["S", "2a", 0.8623, 0.3262, 0.7395]], "relaxed_in": "r²SCAN", "starting_structure": "a calculated one from the Materials Project"}, "values": {"refractive_index_at_long_wavelengths": 2.49, "electronic_permittivity": 6.2, "refractive_index_at_589_nm": 2.62, "refractive_index_at_589_nm_by_polarisation": {"along b": 2.61, "nearly perpendicular to the ab plane": 2.61, "at 4° from a": 2.65}, "birefringence_at_long_wavelengths": 0.037, "birefringence_at_589_nm": 0.042, "abbe_number": 15, "onset_of_direct_absorption_at_1_per_μm_eV": 3.15, "onset_above_band_gap_eV": 0.09, "onset_of_direct_absorption_at_10_per_μm_eV": 3.84, "direct_absorption_at_589_nm_per_μm": 0, "efficiency_of_an_ideal_solar_cell_0.5_μm_thick_by_direct_absorption_percent": 3.1}, "ground_state": {"method": "r²SCAN", "program": "dft", "energy_above_hull_meV_per_atom": 0, "magnetic_order": "none"}, "notes_on_the_results": {"notes": ["Every transition is moved up by 0.93 eV, which makes the least direct gap 3.06 eV, as in HSE06. That is also its band gap.", "The transition across r²SCAN's least direct gap, at Γ, is allowed: its Kane energy 2|p|²/m is 1.3 eV, as a mean over polarisations. Another strong transition lies only 0.08 eV higher, and isn't counted.", "Some polarisation reaches 1 per μm at 3.09 eV, and at 3.19 eV all of them do, a spread of 0.10 eV.", "Up to 10 eV, the mean ε₂, smoothed, has peaks of 8.1 at 5.2 eV and 10 at 7.3 eV.", "Sunlight (AM1.5G) offers 1.6 mA/cm² above the band gap of 3.06 eV, of which a film 500 nm thick on a mirror, with no reflection at its front, absorbs 1.2. With only the radiative loss of a perfect absorber with that gap, a film's efficiency would be 3.1%."]}, "run_times": {"this_property": ["HSE06 single point with band energies (16 atoms, 36 k-points, bands at 3 k-points): 1.8 min on 16 vCPUs (AMD EPYC).", "r²SCAN single point with independent-particle optics, 2 runs (16 atoms, 60 k-points): 38 s (1 k-point for the optics, 25 empty bands) and 6.8 min (58 empty bands) on 4 vCPUs (Intel Xeon).", "Together these used 58 vCPU-minutes."]}}